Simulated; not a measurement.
{"formula": "TlAlSi3O8", "space_group": "P-1", "property": "spin–orbit splittings at the band edges", "method": {"name": "r²SCAN with spin–orbit coupling", "program": "dft", "known_error": "In our tests on 11 semiconductors with no atom heavier than tellurium, r²SCAN's split-off energies were typically 5% under the measured ones (in Carrier and Wei, arXiv:cond-mat/0403409), while its gaps are usually too narrow, and its spin splittings have had only one test against measurement (Sakano et al., arXiv:1205.3005)."}, "notes": ["The bands, and so the gap, were made self-consistent with spin–orbit coupling, with no atom moved.", "The crystal has an inversion, which with time reversal keeps every level twofold, so no band's spins are split.", "Coordinates of k are in the reciprocal axes of the conventional cell.", "The remaining notes are on the crystal's structure and ground state.", "The gap in r²SCAN is typically 20 to 30% too narrow, by our tests.", "With spin–orbit coupling a gap in r²SCAN is usually too narrow, so it needn't be nearer the real one than the gap without."], "values": {"r²SCAN_gap_without_the_coupling_eV": 5.12, "r²SCAN_gap_with_the_coupling_eV": 4.87, "valence_top_at": "zone-boundary point k = (0, 0.5, −0.5)", "conduction_bottom_at": "zone-boundary point k = (0.5, 0, 0)", "valence_spin_splitting_meV": 0, "valence_spin_splitting_coefficient_α_eV_Å": 0, "conduction_spin_splitting_meV": 0, "conduction_spin_splitting_coefficient_α_eV_Å": 0}, "structure": {"cell": {"a": 7.272, "b": 7.721, "c": 8.013, "alpha": 111.27, "beta": 105.28, "gamma": 104.3}, "sites": [["Tl", "2i", 0.1517, 0.2991, 0.2782], ["Al", "2i", 0.2147, 0.8177, 0.2005], ["Si", "2i", 0.2326, 0.1952, 0.8231], ["Si", "2i", 0.3337, 0.6009, 0.8433], ["Si", "2i", 0.3463, 0.8337, 0.6007], ["O", "2i", 0.0199, 0.1495, 0.8526], ["O", "2i", 0.2104, 0.6614, 0.9779], ["O", "2i", 0.2341, 0.9888, 0.6737], ["O", "2i", 0.2543, 0.7216, 0.3671], ["O", "2i", 0.2717, 0.3582, 0.7393], ["O", "2i", 0.2756, 0.6569, 0.6648], ["O", "2i", 0.4081, 0.0549, 0.2996], ["O", "2i", 0.4174, 0.2883, 0.0364]], "relaxed_in": "r²SCAN", "starting_structure": "a calculated one from the Materials Project"}, "ground_state": {"method": "r²SCAN", "program": "dft", "energy_above_hull_meV_per_atom": 0, "magnetic_order": "none"}, "notes_on_the_results": {"notes": ["Without the coupling, neither edge is a threefold level that lies clear of the other bands, so no split-off energy is given."]}, "run_times": {"this_property": ["r²SCAN+SOC single point with band energies (26 atoms, 36 k-points, with a search for the band edges over many further k-points): 15 s on 16 vCPUs (AMD EPYC)."]}}